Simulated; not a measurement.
{"formula": "Rb2Hg2IrO6", "space_group": "P-1", "property": "Bader charges", "method": {"name": "r²SCAN, with Bader's analysis of the density", "program": "our DFT code", "known_error": "In our tests on over 100 crystals, our DFT code's and VASP's mean charges of an element differed by 0.01 e in the median, and by about 0.3 e at most, in perchlorates, where our DFT code's match a calculation with all the electrons."}, "notes": ["A Bader charge is not an oxidation state: in a salt it's usually smaller, and in an alloy it also counts how the atoms share the space.", "Our own script averages the atoms' charges, and gives any maximum of the density on a bond between two like atoms of a non-metal or metalloid to those atoms.", "The values leave out spin–orbit coupling.", "The remaining notes are on the crystal's structure and ground state.", "The magnetic orders were compared without spin–orbit coupling, which is strong on Ir, and can change which is lowest.", "r²SCAN can choose the wrong magnetic order, or give one to a crystal that really has none."], "caution": "The crystal's structure or ground state is in some doubt; see the notes after the results.", "structure": {"cell": {"a": 5.746, "b": 6.12, "c": 6.736, "alpha": 103.02, "beta": 101.38, "gamma": 114.97}, "sites": [["Rb", "2i", 0.1546, 0.7962, 0.4842], ["Hg", "2i", 0.3667, 0.7033, 0.0013], ["Ir", "1a", 0, 0, 0], ["O", "2i", 0.0069, 0.6839, 0.853], ["O", "2i", 0.2357, 0.1978, 0.8531], ["O", "2i", 0.3068, 0.0962, 0.2304]], "relaxed_in": "r²SCAN", "starting_structure": "a calculated one from the Alexandria database"}, "values": {"mean_charges_e": {"Rb": 0.87, "Hg": 0.94, "Ir": 2.21, "O": -0.97}, "mean_basin_volumes_Å3": {"Rb": 24.9, "Hg": 21.7, "Ir": 10.9, "O": 14.4}}, "ground_state": {"method": "r²SCAN", "program": "our DFT code", "energy_above_hull_meV_per_atom": 37, "magnetic_order": "antiferromagnetic"}, "notes_on_the_results": {"notes": ["The basins leave out 3% of the cell, where the density is under 0.001 electrons per bohr³.", "The remaining notes are on the crystal's structure and ground state.", "The crystal's relaxation began in space group C2/m with 11 atoms in the primitive cell, and didn't keep that symmetry.", "Against the structure on which the magnetic orders were first compared, the lowest one's relaxation strains the crystal by up to 6.5% and shifts atoms by up to 0.47 Å.", "Without a U, the gap in r²SCAN of a compound with moments on an open d shell can be several times too narrow."]}, "run_times": {"this_property": ["Our DFT code, r²SCAN single point with Bader charges (22 atoms, 108 k-points, spin-polarised): 1.7 min on 16 vCPUs (Intel Xeon)."]}}